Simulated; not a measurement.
{"formula": "KTaSi3O9", "space_group": "P-6c2", "property": "electric field gradients and quadrupole couplings", "method": {"name": "r²SCAN", "program": "dft", "known_error": "In our tests on 74 crystals, 83 quadrupole couplings of various elements lay typically 10% from the measured ones, and within 25% four times in five, though small ones can be far off."}, "notes": ["The gradients are for atoms at rest. Vzz is the tensor's principal value of largest size. A coupling is the size of eQVzz/h, for the isotope's tabulated quadrupole moment Q (Stone, IAEA, INDC(NDS)-0833, 2021). A site's number counts its element's sites in the structure's order.", "Spin–orbit coupling is left out, which can move the gradients at and beside Ta. In our tests it moved some heavy elements' by next to nothing, and Bi's in Bi₂Se₃ by over half.", "The remaining notes are on the crystal's structure and ground state.", "In a wide-gap oxide of Ti, V, Nb, Ta, Mo or W, the gap in r²SCAN is typically 0 to 15% below the measured edge of absorption, by our tests.", "With spin–orbit coupling a gap in r²SCAN is usually too narrow, so it needn't be nearer the real one than the gap without."], "values": {"sites": {"K": {"Vzz_1e21_V_per_m2": 1.9, "asymmetry": 0.0, "Vzz_axis": "along c", "isotope": "39K", "quadrupole_coupling_size_MHz": 2.77, "highest_NQR_line_MHz": 1.39}, "Ta": {"Vzz_1e21_V_per_m2": -5.25, "asymmetry": 0.0, "isotope": "181Ta", "quadrupole_coupling_size_MHz": 402, "highest_NQR_line_MHz": 86.2}, "Si": {"Vzz_1e21_V_per_m2": 2.06, "asymmetry": 0.22}, "O1": {"Vzz_1e21_V_per_m2": 8.13, "asymmetry": 0.31, "isotope": "17O", "quadrupole_coupling_size_MHz": 5.03, "highest_NQR_line_MHz": 1.48}, "O2": {"Vzz_1e21_V_per_m2": 5.65, "asymmetry": 0.31, "isotope": "17O", "quadrupole_coupling_size_MHz": 3.49, "highest_NQR_line_MHz": 1.03}}}, "structure": {"cell": {"a": 6.783, "c": 9.838}, "sites": [["K", "2a", 0, 0, 0], ["Ta", "2c", "1/3", "2/3", 0], ["Si", "6k", 0.4525, 0.052, 0.25], ["O", "6k", 0.4184, 0.2739, 0.25], ["O", "12l", 0.0948, 0.429, 0.1151]], "relaxed_in": "r²SCAN", "starting_structure": "a guess, made by putting other elements into another crystal's structure, and relaxing or resizing it with learned potentials"}, "ground_state": {"method": "r²SCAN", "program": "dft", "energy_above_hull_meV_per_atom": 0, "magnetic_order": "none"}, "run_times": {"this_property": ["r²SCAN single point with electric field gradients (28 atoms, 144 k-points): 29 s on 4 vCPUs (Intel Xeon)."]}}